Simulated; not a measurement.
{"subject": "cubic BN with Se on 1.56% of the N sites (1.3×10²¹ cm⁻³)", "series": ["Dopants on 1.56% of the N sites of cubic BN (1.3×10²¹ cm⁻³)", "Se on N in cubic BN"], "host": {"name": "cubic BN", "space_group": "F-43m", "conventional_vectors_ang": {"a": [3.61, 0.0, 0.0], "b": [0.0, 3.61, 0.0], "c": [0.0, 0.0, 3.61]}, "about": "Its lattice was relaxed beforehand in our DFT code, with r²SCAN.", "conduction_edge_at": "X", "valence_edge_at": "Γ"}, "cell": {"about": "One neutral dopant in a periodic cell with the undoped lattice, so the dopants form an ordered array, all of them substitutional, with no pairs, clusters or compensating defects. It doesn't show whether so much can be dissolved, or how much of it would be active in a real sample. In particular, one neutral dopant can't form a negative DX centre by taking another's electron.", "formula": "B64N63Se", "nearest_dopants_apart_ang": 10.2, "vectors_ang": [[0.0, 7.219, 7.219], [7.219, 0.0, 7.219], [7.219, 7.219, 0.0]]}, "structure": {"method": "r²SCAN in VASP 6.6.1 (our patched build), on a k-mesh of 3×3×3, through Γ, with our own optimiser. PBEsol first relaxed 6 starts with no symmetry in a cell of 64 atoms: the dopant on its site, with its neighbours moved out or in, with a bond broken in either of two ways, and shaken. r²SCAN then relaxed the lowest few there, each with the symmetry that it nearly had, and the best once more with no symmetry and a bond stretched. The lowest, and up to three others that might be lower at this concentration, were then relaxed in this cell. A form with less symmetry is taken only if it's lower by about 0.03 eV. In r²SCAN, a dopant whose valence differs from the replaced atom's began with a moment, and unless one is given lost it, or was lower without it. A hybrid's own relaxation, which wasn't run, might trap a carrier that this leaves free. On a k-mesh of 6×6×6, through Γ, the best form's forces were large, so it was relaxed again there.", "site": "N site, beside 4 B", "point_group": "-43m", "keeps_the_site's_symmetry": true, "dopant's_move_ang": 0.0, "bonds_ang": ["B 1.843", "B 1.843", "B 1.843", "B 1.843"], "the_replaced_atom's_bonds_ang": ["B 1.563", "B 1.563", "B 1.563", "B 1.563"], "atoms_near_the_dopant_ang": ["Se 0.000 0.000 0.000", "B -1.064 1.064 1.064", "B -1.064 -1.064 -1.064", "B 1.064 1.064 -1.064", "B 1.064 -1.064 1.064", "N 1.848 1.848 -0.009", "N -1.848 -1.848 -0.009", "N 1.848 -0.009 1.848", "N 0.009 -1.848 1.848", "N -1.848 -0.009 -1.848", "N 0.009 1.848 -1.848", "N -0.009 1.848 1.848", "N -1.848 0.009 1.848", "N -1.848 1.848 0.009", "N -0.009 -1.848 -1.848", "N 1.848 0.009 -1.848", "N 1.848 -1.848 0.009", "B 0.905 2.730 0.905", "B -2.730 -0.905 0.905", "B 0.905 0.905 2.730", "B -0.905 -0.905 2.730", "B -2.730 0.905 -0.905", "B -0.905 2.730 -0.905", "B 0.905 -0.905 -2.730", "B 0.905 -2.730 -0.905", "B 2.730 -0.905 -0.905", "B 2.730 0.905 0.905", "B -0.905 -2.730 0.905", "B -0.905 0.905 -2.730", "N 0.000 0.000 3.614", "N 0.000 3.614 0.000", "N -3.614 0.000 0.000", "N 3.614 0.000 0.000", "N 0.000 -3.614 0.000", "N 0.000 0.000 -3.614", "B -0.907 2.733 2.733", "B -2.733 0.907 2.733", "B -2.733 2.733 0.907", "B -0.907 -2.733 -2.733", "B 2.733 0.907 -2.733", "B 2.733 -2.733 0.907", "B 2.733 2.733 -0.907", "B -2.733 -2.733 -0.907", "B 2.733 -0.907 2.733", "B 0.907 -2.733 2.733", "B -2.733 -0.907 -2.733", "B 0.907 2.733 -2.733"]}, "lattice_strain": {"method": "r²SCAN in VASP 6.6.1 (our patched build): the doped cell's stress, less the undoped cell's and corrected for the plane waves' cutoff and the forces left on its atoms, over the host's stiffness. This is the strain that would free the cell, to first order, averaged over the dopant's orientations. It includes the free carriers' own effect. The bands below are at the undoped lattice, and the gap's further change is the undoped host's under this strain, in r²SCAN.", "known_error": "Against measured lattices, for 17 dopants in Si, Ge, diamond, GaAs, GaSb and two oxides, the median error in the strain over the dopants' density was 0.25 Å³, or 9%, with every sign right, which passed our check. In those oxides, Nb's in SrTiO₃ was 1% too large, and Sn's in In₂O₃ 37% too small. It has no layered host.", "mean_linear_strain_percent": 0.605, "linear_strain_over_the_dopants'_density_ang3": 4.55, "gap's_further_change_eV": -0.024}, "bands": {"method": "Each method is a self-consistent run in VASP 6.6.1 (our patched build) on the structure above, with a Gaussian smearing of 0.08 eV and no spin–orbit coupling. Our own script unfolds its orbitals by projecting them on the host's Bloch states. A doped cell's band edge is where most of the weight of the host's edge state has gone, so the dopant's own states may lie in the gap beyond it. Where the dopant splits degenerate states, an edge or valley is the mean of those that fold onto one k-point of the cell. Changes are from the same cell with no dopant, and an edge's own shift is against the mean potential at the cores of the host's atoms beyond the dopant's neighbours. A share on an atom is that of the weight within all the atoms' spheres. Carriers count as free where over half of their orbital (or 35%, if that gives a whole number of them) lies on the host's few states nearest the edge, or nearly all on its nearest dozen, and the edge itself holds some. Two filled orbitals that share one such state evenly count as one. The plane waves reach 430 eV, with the PAW files B_GW, N_GW and Se_GW. The undoped host's Fermi surface for that many carriers comes from fine k-meshes of its primitive cell, in the same method, at 0 K, and gives the rigid bands' values. The unfolded band's shift and slope at 2 pairs of k-points then give the values with the dopant, and those with the same carriers in a uniform background in its place. Those points lie away from the array's Bragg planes, on HSE06's surface for the nearest of 0.5, 1, 2 or 3 carriers in the cell. An ordered array also slows an orbital just by mixing in the host's states that it folds nearby, as a random alloy wouldn't. So the slope is divided by that which the same mixture of up to 14 of the nearest would have in the rigid bands. The Fermi level and the edges keep the array's repulsion between those states, except among nearly level ones, whose mean is taken. The optical mass is ne²/ε₀ωp², with ωp unscreened, so a measured plasma edge lies lower by about √ε∞. It has no enhancement by phonons. None of these functionals has the carriers' dynamical screening, which narrows a real doped crystal's gap, and only the hybrid has part of their exchange. The array folds host states near the conduction edge onto each other, and the dopant's self-consistent potential mixes them. The scattering potential is the root-mean-square matrix element between those that first become nearly level, about 0.00 eV from the edge and 1.74 Å⁻¹ apart, times the cell's volume. Where a second band is nearly level at the same wavevector, the mean includes the element with it too, which may be zero by symmetry. In the Born approximation the rate of scattering between them goes as its square. It isn't a mobility, and says nothing of scattering between other states. It's left out where the dopant mixes them strongly with further levels.", "known_error": "The masses missed our check against measured plasma energies: for 10 pairs of host and dopant, HSE06's median error was 32%, and the meta-GGAs' 19 to 34%. In HSE06, Mo in In₂O₃ got no mass, and counts as a miss. P in Ge was within 1%, Sn in In₂O₃ about 10% too light, C in GaAs 45% too heavy, and Nb in SrTiO₃ 65% too light. Two labs' masses for Al in ZnO themselves differ by a factor of 1.8. The rise of the absorption edge, or of the Fermi level over the valence edge, missed our check: for 10 donors in oxides and GaN, HSE06's was always above the measured one, by a median of 0.24 eV, or 82%, and the meta-GGAs' by 0.23 to 0.29 eV. It had the right order in 39 of the 41 pairs of one lab's samples that differ by over 0.05 eV. The gap's narrowing by carriers missed our check: for Si in β-Ga₂O₃ and Zn in GaAs, HSE06 gave only about 12% of that inferred from measurements, and the meta-GGAs about 5%. In our tests on F in ZnO and Al in Si, a cutoff of 620 eV with finer grids moved the meta-GGAs' change of gap, Fermi level and mass by at most 1%. For Al in 54 atoms of Si, a finer k-mesh moved HSE06's by 3%, 1% and under 1%. The array's shape matters. For 147 dopants in two shapes of cell, scaled to one concentration, r²SCAN's change of gap differed by a median of 0.012 eV (28% of it), and for one in ten by over 0.04 eV, or more than its own size. Between two shapes of cell, for 120 donors and acceptors in r²SCAN, the dopant's effect on the Fermi level differed by a median of 0.006 eV (2% of its depth), and for one in ten by over 0.04 eV (9%). Its effect on the mass differed by under 4% of the mass for nine in ten.", "HSE06, a screened hybrid": {"k_mesh": "2×2×2, through Γ", "spin": "It was run without spin.", "outcome": "Each dopant gives 1 free electron to the host's conduction band, or 1.3×10²¹ cm⁻³.", "undoped_gap_eV": 5.786, "gap_change_eV": -0.269, "conduction_edge": {"shift_eV": -0.186, "weight_kept_percent": 99, "on_the_dopant_percent": 3.6, "split_between": [{"shift_eV": -0.33, "weight_percent": 32}, {"shift_eV": -0.115, "weight_percent": 66}]}, "valence_edge": {"shift_eV": 0.084, "weight_kept_percent": 92, "on_the_dopant_percent": 5.9}, "free_electrons": {"with_the_dopant": {"fermi_level_above_the_conduction_edge_eV": 0.468, "fermi_level_above_the_valence_edge_eV": 5.985, "optical_mass_in_electron_masses": 0.405, "unscreened_plasma_energy_eV": 2.13}, "undoped_in_a_uniform_background": {"gap_change_eV": -0.063, "fermi_level_above_the_conduction_edge_eV": 0.505, "optical_mass_in_electron_masses": 0.4, "unscreened_plasma_energy_eV": 2.14}, "undoped_with_rigid_bands": {"fermi_level_above_the_conduction_edge_eV": 0.494, "optical_mass_in_electron_masses": 0.407, "unscreened_plasma_energy_eV": 2.12, "states_at_the_fermi_level_per_eV_cm3": 4.2e+21}}, "band_at_the_fermi_surface": {"slope_over_the_undoped_band's": 1.0, "at_each_pair_of_k_points": [1.0, 1.01], "with_only_the_seven_nearest_put_down_to_the_array": 1.0, "with_the_array's_own_slowing": 1.0, "weight_kept_percent": 92, "on_the_dopant_percent": 4.0, "mostly_in_its_shell": "s", "on_the_replaced_atom_when_undoped_percent": 0.6}, "scattering_potential_for_electrons_eV_ang3": 54.0}, "r²SCAN, a meta-GGA": {"k_mesh": "6×6×6, through Γ", "spin": "It was run without spin.", "outcome": "Each dopant gives 1 free electron to the host's conduction band, or 1.3×10²¹ cm⁻³.", "undoped_gap_eV": 4.991, "gap_change_eV": -0.204, "conduction_edge": {"shift_eV": -0.129, "weight_kept_percent": 99, "on_the_dopant_percent": 3.5, "split_between": [{"shift_eV": -0.27, "weight_percent": 32}, {"shift_eV": -0.06, "weight_percent": 66}]}, "valence_edge": {"shift_eV": 0.076, "weight_kept_percent": 92, "on_the_dopant_percent": 5.5}, "free_electrons": {"with_the_dopant": {"fermi_level_above_the_conduction_edge_eV": 0.443, "fermi_level_above_the_valence_edge_eV": 5.23, "optical_mass_in_electron_masses": 0.422, "unscreened_plasma_energy_eV": 2.08}, "undoped_in_a_uniform_background": {"gap_change_eV": -0.011, "fermi_level_above_the_conduction_edge_eV": 0.481, "optical_mass_in_electron_masses": 0.416, "unscreened_plasma_energy_eV": 2.1}, "undoped_with_rigid_bands": {"fermi_level_above_the_conduction_edge_eV": 0.48, "optical_mass_in_electron_masses": 0.417, "unscreened_plasma_energy_eV": 2.1, "states_at_the_fermi_level_per_eV_cm3": 4.4e+21}, "rigid_bands'_change_with_spin_orbit_coupling": {"fermi_level's_depth_eV": 0.0, "optical_mass_percent": 0}}, "band_at_the_fermi_surface": {"slope_over_the_undoped_band's": 0.99, "at_each_pair_of_k_points": [0.98, 0.99], "with_only_the_seven_nearest_put_down_to_the_array": 0.98, "with_the_array's_own_slowing": 0.98, "weight_kept_percent": 92, "on_the_dopant_percent": 3.9, "mostly_in_its_shell": "s", "on_the_replaced_atom_when_undoped_percent": 0.6}, "scattering_potential_for_electrons_eV_ang3": 52.0}, "TASK, a meta-GGA made for band gaps": {"k_mesh": "6×6×6, through Γ", "spin": "It was run without spin.", "outcome": "Each dopant gives 1 free electron to the host's conduction band, or 1.3×10²¹ cm⁻³.", "undoped_gap_eV": 5.445, "gap_change_eV": -0.243, "conduction_edge": {"shift_eV": -0.149, "weight_kept_percent": 99, "on_the_dopant_percent": 3.6, "split_between": [{"shift_eV": -0.306, "weight_percent": 32}, {"shift_eV": -0.074, "weight_percent": 66}]}, "valence_edge": {"shift_eV": 0.093, "weight_kept_percent": 92, "on_the_dopant_percent": 6.1}, "free_electrons": {"with_the_dopant": {"fermi_level_above_the_conduction_edge_eV": 0.468, "fermi_level_above_the_valence_edge_eV": 5.67, "optical_mass_in_electron_masses": 0.401, "unscreened_plasma_energy_eV": 2.14}, "undoped_in_a_uniform_background": {"gap_change_eV": -0.031, "fermi_level_above_the_conduction_edge_eV": 0.51, "optical_mass_in_electron_masses": 0.395, "unscreened_plasma_energy_eV": 2.15}, "undoped_with_rigid_bands": {"fermi_level_above_the_conduction_edge_eV": 0.508, "optical_mass_in_electron_masses": 0.396, "unscreened_plasma_energy_eV": 2.15, "states_at_the_fermi_level_per_eV_cm3": 4.1e+21}}, "band_at_the_fermi_surface": {"slope_over_the_undoped_band's": 0.99, "at_each_pair_of_k_points": [0.98, 0.99], "with_only_the_seven_nearest_put_down_to_the_array": 0.99, "with_the_array's_own_slowing": 0.99, "weight_kept_percent": 91, "on_the_dopant_percent": 4.0, "mostly_in_its_shell": "d", "on_the_replaced_atom_when_undoped_percent": 0.6}, "scattering_potential_for_electrons_eV_ang3": 58.0}, "LAK, a meta-GGA made for gaps and bonding": {"k_mesh": "6×6×6, through Γ", "spin": "It was run without spin.", "outcome": "Each dopant gives 1 free electron to the host's conduction band, or 1.3×10²¹ cm⁻³.", "undoped_gap_eV": 5.527, "gap_change_eV": -0.233, "conduction_edge": {"shift_eV": -0.151, "weight_kept_percent": 99, "on_the_dopant_percent": 3.7, "split_between": [{"shift_eV": -0.305, "weight_percent": 32}, {"shift_eV": -0.077, "weight_percent": 66}]}, "valence_edge": {"shift_eV": 0.081, "weight_kept_percent": 92, "on_the_dopant_percent": 5.5}, "free_electrons": {"with_the_dopant": {"fermi_level_above_the_conduction_edge_eV": 0.422, "fermi_level_above_the_valence_edge_eV": 5.716, "optical_mass_in_electron_masses": 0.432, "unscreened_plasma_energy_eV": 2.06}, "undoped_in_a_uniform_background": {"gap_change_eV": -0.022, "fermi_level_above_the_conduction_edge_eV": 0.468, "optical_mass_in_electron_masses": 0.424, "unscreened_plasma_energy_eV": 2.08}, "undoped_with_rigid_bands": {"fermi_level_above_the_conduction_edge_eV": 0.467, "optical_mass_in_electron_masses": 0.425, "unscreened_plasma_energy_eV": 2.08, "states_at_the_fermi_level_per_eV_cm3": 4.5e+21}}, "band_at_the_fermi_surface": {"slope_over_the_undoped_band's": 0.98, "at_each_pair_of_k_points": [0.98, 0.99], "with_only_the_seven_nearest_put_down_to_the_array": 0.98, "with_the_array's_own_slowing": 0.98, "weight_kept_percent": 90, "on_the_dopant_percent": 4.3, "mostly_in_its_shell": "d", "on_the_replaced_atom_when_undoped_percent": 0.6}, "scattering_potential_for_electrons_eV_ang3": 57.0}, "agreement": "The methods agree on the number of free carriers. At the undoped lattice the gap narrows in HSE06, r²SCAN, TASK and LAK. Against the rigid bands', the optical mass changes by no more than 8% in HSE06, r²SCAN, TASK and LAK."}, "run_times": ["PBEsol relaxation of a doped cell in VASP, 6 runs (64 atoms): 100 to 209 s each on 8 vCPUs (AMD EPYC, Intel Xeon).", "r²SCAN relaxation of a doped cell in VASP (64 atoms): 309 s on 8 vCPUs (AMD EPYC).", "r²SCAN relaxation of a doped cell in VASP, 2 runs (64 to 128 atoms): 844 to 1,043 s each on 32 vCPUs (AMD EPYC).", "r²SCAN relaxation of a doped cell in VASP (128 atoms): 582 s on 16 vCPUs (AMD EPYC).", "r²SCAN bands of the doped cell in VASP, 2 runs (128 atoms): 570 to 936 s each on 32 vCPUs (AMD EPYC, Intel Xeon).", "r²SCAN stress of the doped cell in VASP, 2 runs (128 atoms): 799 to 1,106 s each on 32 vCPUs (AMD EPYC).", "r²SCAN stress of the undoped cell in VASP (128 atoms): 703 s on 32 vCPUs (AMD EPYC).", "r²SCAN bands of the undoped cell in VASP (128 atoms): 679 s on 32 vCPUs (AMD EPYC).", "r²SCAN bands of the undoped cell with carriers in a uniform background in VASP (128 atoms): 748 s on 32 vCPUs (AMD EPYC).", "TASK bands of the doped cell in VASP (128 atoms): 652 s on 32 vCPUs (AMD EPYC).", "TASK bands of the undoped cell in VASP (128 atoms): 832 s on 32 vCPUs (AMD EPYC).", "TASK bands of the undoped cell with carriers in a uniform background in VASP (128 atoms): 602 s on 32 vCPUs (Intel Xeon).", "LAK bands of the doped cell in VASP (128 atoms): 803 s on 32 vCPUs (AMD EPYC).", "LAK bands of the undoped cell in VASP (128 atoms): 751 s on 32 vCPUs (AMD EPYC).", "LAK bands of the undoped cell with carriers in a uniform background in VASP (128 atoms): 1,234 s on 32 vCPUs (AMD EPYC).", "HSE06 bands of the doped cell in VASP (128 atoms): 3,514 s on 32 vCPUs (AMD EPYC).", "HSE06 bands of the undoped cell in VASP (128 atoms): 2,325 s on 32 vCPUs (Intel Xeon).", "HSE06 bands of the undoped cell with carriers in a uniform background in VASP (128 atoms): 2,812 s on 32 vCPUs (Intel Xeon)."]}